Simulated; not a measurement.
{"formula": "YSc", "space_group": "Pmma", "property": "magnetic moments under pressure", "method": {"name": "r²SCAN, from cells of slightly less and more volume with the shape and atoms relaxed, at 0 K", "program": "dft", "known_error": "In our tests of r²SCAN on three strongly magnetic metals, the net moment's fall with pressure was within 12% of the measured one in two of them, but three times too small in YFe₂, and in 29 crystals whose d ln m/d ln V was 1 or more, another meta-GGA found no magnetic order in half, and typically differed by a factor of two in the rest."}, "notes": ["The remaining notes are on the crystal's structure and ground state.", "r²SCAN can give a metal moments that are too large, or that the real one lacks, and can choose the wrong order."], "structure": {"cell": {"a": 5.593, "b": 3.48, "c": 6.005}, "sites": [["Y", "2e", 0.25, 0, 0.1746], ["Sc", "2f", 0.25, 0.5, 0.6598]], "relaxed_in": "r²SCAN", "starting_structure": "a calculated one from the Alexandria database"}, "values": {"log_moment_slope_with_log_volume": 0.35, "hydrostatic_bulk_modulus_GPa": 46.9}, "ground_state": {"method": "r²SCAN", "program": "dft", "energy_above_hull_meV_per_atom": 30, "magnetic_order": "ferromagnetic"}, "notes_on_the_results": {"notes": ["With 2% less and more volume (steps of 0.02 in ln V), and the shape and atoms relaxed, in the same magnetic order, the pressure changes by +0.96 and −0.91 GPa, which is a bulk modulus of 46.9 GPa. Each 1% of volume changes a by 0.37%, b by 0.32% and c by 0.30%.", "The integral of the spin density's size, which is 0.71 μB per atom, changes by −0.81% when squeezed and by +0.58% when stretched, so d ln m/d ln V is 0.35. The net moment changes by −0.011 and +0.008 μB per formula unit.", "The remaining notes are on the crystal's structure and ground state.", "An estimate puts this formula's other structure higher. It rests on a stored DFT result in the DFT code's r²SCAN+rVV10, shifted by a fit to the scale of the DFT code's r²SCAN. Only the shift depends on a structure that a learned potential relaxed."]}, "run_times": {"this_property": ["r²SCAN relaxation in a fixed cell, 8 runs (4 atoms, 1,792 k-points, spin-polarised): from 22 s (1 step) to 38 s (3 steps) on 16 vCPUs (AMD EPYC), summing to 3.8 min."]}}